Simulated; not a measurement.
{"formula": "Cs5Cd2Tl11", "space_group": "Amm2", "property": "surface energy and work function", "of": {"face": "(0 0 1)", "terminations": ["Tl, with Tl at 1.97 Å, 2 Tl at 2.53 Å, 2 Tl (out of CsTl2) at 3.97 Å and 2 Cd at 4.90 Å beneath it as cut", "Cs (out of CsTl2), with 2 Cs at 1.01 Å, Tl at 2.82 Å, 2 Tl at 3.47 Å, 2 Cs at 3.83 Å and 2 Tl at 4.90 Å beneath it as cut"]}, "method": {"name": "r²SCAN on a slab", "program": "dft", "known_error": "In our r²SCAN tests, work functions were 0.2 eV too low on average and up to 0.7 (37 faces of 16 crystals), and five elements' mean surface energies within 21% of measurement; compounds' are untested."}, "notes": ["The surface stress is rough: in our test on one face of a metal, it went from 0.8 to 1.9 N/m with the mesh and the thickness.", "The cut isn't flat, but goes round some atoms.", "The cut breaks 22.9 Cs–Tl (3.86 to 4.52 Å) and 5.7 Cs–Cs (4.53 to 4.83 Å) bonds per nm², for the two new faces together.", "The slab's two sides differ, so its energy and stress are their means, and any pair of numbers is in the order of the terminations.", "The slab is bare and stoichiometric. A learned potential (PET-OMat) chose its cut and starting positions, from which r²SCAN relaxed it, with its middle held. A reconstruction may have been missed, and no other thickness was tried.", "The values leave out spin–orbit coupling."], "caution": "Some of these results are doubtful; see the notes after them.", "structure": {"cell": {"a": 5.723, "b": 18.333, "c": 13.432}, "sites": [["Cs", "2a", 0, 0, 0], ["Cs", "4d", 0, 0.1904, 0.2147], ["Cs", "4e", 0.5, 0.1913, 0.925], ["Cd", "4c", 0.2501, 0, 0.5698], ["Tl", "2a", 0, 0, 0.3518], ["Tl", "2b", 0.5, 0, 0.205], ["Tl", "2b", 0.5, 0, 0.7904], ["Tl", "4d", 0, 0.0958, 0.7417], ["Tl", "4d", 0, 0.155, 0.5003], ["Tl", "4e", 0.5, 0.0993, 0.3936], ["Tl", "4e", 0.5, 0.1533, 0.6353]], "relaxed_in": "r²SCAN", "starting_structure": "a calculated one from the Materials Project", "slab": {"atoms": 36, "thickness_A": 13.4, "surface_cell": {"a": 5.72, "b": 18.33, "gamma": 90.0}}}, "values": {"mean_surface_energy_J_per_m2": 0.37, "work_function_eV": [3.57, 2.14], "mean_tensile_surface_stress_averaged_over_directions_N_per_m": 0.1, "outer_atoms_move_out_from_slab_middle_A": [{"Tl": 0.05}, {"Cs": 0.2}]}, "ground_state": {"method": "r²SCAN", "program": "dft", "energy_above_hull_meV_per_atom": 0, "magnetic_order": "none"}, "notes_on_the_results": {"notes": ["The atoms of so soft a crystal can stay where the learned potential left them, with forces under the limit, so the outer atoms' moves are unsure.", "Another cut of this face gives 0.25 J/m², as the mean of its two sides."]}, "run_times": {"this_property": ["The learned potential PET-OMat, first guess at the structure, which DFT may not use (18 atoms): 7 s on 4 vCPUs (AMD EPYC).", "The learned potential PET-OMat, screening and relaxations of candidate slabs, 3 runs (at most 112 atoms): from 65 s (1 face) to 6.1 min (12 faces) on 16 vCPUs, summing to 8.7 min.", "r²SCAN relaxation in a fixed cell, 6 runs (cell with vacuum): from 67 s (18 atoms, 28 k-points, 5 steps) to 3.7 min (36 atoms, 21 k-points, 5 steps) on 16 vCPUs, summing to 12 min.", "r²SCAN single point, 10 runs: from 42 s (18 atoms, 50 k-points, cell with vacuum) to 3.6 min (36 atoms, 150 k-points) on 16 vCPUs, summing to 18 min.", "Together these used 10 vCPU-hours.", "These runs were for 6 cuts of its faces together."]}}